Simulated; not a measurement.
{"formula": "Ca2Rh2Sn", "space_group": "C2/c", "property": "relaxed structure and formation energy", "method": {"name": "r²SCAN", "program": "dft", "known_error": "On alloys and other crystals with few anions or none in our tests, it missed measured formation enthalpies by 0.05 eV per atom and volumes by 1.5% on average. Its competing phases and elements may have used one too. Put on one zero, their energies agreed within 0.13 meV per atom in nine of ten, but about one magnetic run in fifty ended in another state."}, "notes": ["A learned potential took the relaxation's first steps, and DFT finished it. No distortion of lower symmetry was looked for, except any that an order of spins or orbitals brings, so the crystal may be unstable against one.", "The values with spin–orbit coupling rest on a further run, with no atom moved. All the others leave it out.", "The hull is built from a list of measured and predicted phases of these elements, in the same method. Most of those were relaxed by a learned potential and then loosely by DFT, which in a few left the potential's cell as it was.", "In our tests the cohesive energies of 22 transition metals missed by 0.4 eV per atom on average, and a compound carries its elements' errors in proportion.", "The states at the Fermi level are averaged over about 0.1 eV.", "The formation energy is relative to fcc Ca, fcc Rh and grey Sn.", "Our list of phases has no other structure of this formula, so none was compared.", "r²SCAN puts grey tin, the reference for Sn, about 0.1 eV per atom too far below white tin, the metal (against the real difference in Mehl et al., arXiv:2010.07168). So a metal's formation energy can be about 0.1 eV too high for each Sn atom, as our fit to measured intermetallics also finds, with a wide scatter. That changes its energy above the hull only where elemental Sn is a competing phase."], "structure": {"cell": {"a": 10.081, "b": 5.732, "c": 7.913, "beta": 104.3}, "sites": [["Ca", "8f", 0.1459, 0.142, 0.1453], ["Rh", "8f", 0.1394, 0.3505, 0.5086], ["Sn", "4e", 0, 0.6166, 0.25]], "relaxed_in": "r²SCAN", "before_relaxation": {"source": "a calculated one from the Open Quantum Materials Database", "space_group": "C2/c", "cell": {"a": 10.186, "b": 5.747, "c": 7.957, "beta": 104.22}, "sites": [["Ca", "8f", 0.1464, 0.1422, 0.1458], ["Rh", "8f", 0.1391, 0.3521, 0.5081], ["Sn", "4e", 0, 0.6211, 0.25]]}}, "values": {"formation_energy_eV_per_atom": -0.663, "energy_above_hull_meV_per_atom": 3, "cohesive_energy_eV_per_atom": 4.32, "band_gap_eV": 0.0, "states_at_fermi_level_per_eV_per_atom": 0.41, "unenhanced_sommerfeld_coefficient_mJ_per_K2_per_mol_of_atoms": 0.96, "density_g_per_cm3": 6.07, "volume_Å3_per_atom": 22.15, "magnetic_order": "none", "formation_energy_with_spin_orbit_eV_per_atom": -0.66, "band_gap_with_spin_orbit_eV": 0.0, "states_at_fermi_level_with_spin_orbit_per_eV_per_atom": 0.41, "dimensions_of_bonding": 3, "is_polar": false, "nearest_neighbours_Å": {"Rh–Rh": 2.54, "Rh–Sn": 2.64, "Ca–Rh": 3.02}, "neighbours": {"Ca": "6 Rh at 3.02 to 3.20 Å, 4 Sn at 3.29 to 3.54 Å and 5 Ca (1 at 3.64, 3 at 3.69 and 1 at 3.72 Å)", "Rh": "1 Rh at 2.54 Å, 2 Sn at 2.64 and 2.66 Å and 6 Ca at 3.02 to 3.20 Å", "Sn": "4 Rh (2 at 2.64 and 2 at 2.66 Å) and 8 Ca at 3.29 to 3.54 Å [distorted icosahedron]"}, "lowest_mixture_of_other_formulas": [{"formula": "Ca3Rh2Sn2", "space_group": "Pbcm", "share_of_atoms": 0.7, "formation_energy_eV_per_atom": -0.76, "structure_is_from": "Alexandria"}, {"formula": "CaRh2", "space_group": "P6_3/mmc", "share_of_atoms": 0.3, "formation_energy_eV_per_atom": -0.448, "structure_is_by_analogy": true}], "energy_above_that_mixture_meV_per_atom": 3}, "notes_on_the_results": {"notes": ["The relaxed crystal is itself among the listed phases, one from OQMD.", "No lower state came from starting with parallel spins."]}, "run_times": {"relaxation_and_ground_state": ["The learned potential PET-MAD, first guess at the structure, which DFT may not use (10 atoms): 11 s on 4 vCPUs (Intel Xeon).", "r²SCAN single point, 2 runs (10 atoms): 13 s (144 k-points, light settings) and 16 s (48 k-points, spin-polarised) on 4 vCPUs (AMD EPYC).", "r²SCAN single point, 3 runs (10 atoms): from 8 s (144 k-points, spin-polarised, light settings) to 14 s (400 k-points) on 16 vCPUs (AMD EPYC), summing to 32 s.", "r²SCAN relaxation (10 atoms, 192 k-points, 6 steps): 15 s on 16 vCPUs (AMD EPYC).", "r²SCAN single point with band energies (10 atoms, 200 k-points, bands at 297 k-points): 23 s on 16 vCPUs (AMD EPYC).", "r²SCAN single point with density of states (10 atoms, 90 k-points, 720-point k-mesh for the density of states): 16 s on 16 vCPUs (AMD EPYC).", "r²SCAN+SOC single point with density of states (10 atoms, 90 k-points, 720-point k-mesh for the density of states): 48 s on 16 vCPUs (AMD EPYC).", "Together these used 38 vCPU-minutes."]}}